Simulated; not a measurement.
{"formula": "Mn2CoAl", "space_group": "F-43m", "property": "core-level shift in X-ray photoemission", "of": {"line": "Co 2p", "reference": "CoTe₂, in space group 164"}, "method": {"name": "r²SCAN without spin–orbit coupling, with a core electron lifted to the Fermi level on one atom in a supercell of 32 atoms, and the valence electrons relaxed (ΔSCF). Our own script subtracts the reference crystal's result", "program": "VASP 6.6.1", "known_error": "Our only tests on magnets were ten lines of Fe, Co, Ni, NiO, Co₃Sn₂S₂, CuBi₂O₄ and VN (to which r²SCAN gives moments), of which divalent Cu's lay 1.5 eV below the measured one, and the others from 0.7 below to 0.4 above, while in ionic oxides without moments most lines were about 1 eV too high."}, "notes": ["A positive shift is a higher binding energy than the reference's. The initial-state part is from the level's depth in the ground state, and the screening part is positive where the hole is screened less well than in the reference. Satellites, vibrations and surfaces are left out.", "The level's depth is from the crystal's own cell, and the screening part from two runs of the supercell with the same settings, with the hole and without. There the hole's atom is a species of its own, and the others may have softer PAW files.", "The reference was calculated at its structure as relaxed in r²SCAN+rVV10.", "The remaining notes are on the crystal's structure and ground state.", "A real form can lie above another if it is made at high pressure or temperature. DFT can also misrank two forms, as r²SCAN puts rutile above anatase, and hcp Co above bcc.", "r²SCAN puts the magnetic metals Cr, Fe and Co too low in energy beside many of their compounds, so one that has been made can seem unstable, most of all where that element is among its competing phases.", "r²SCAN can give a metal moments that are too large, or that the real one lacks, and can choose the wrong order.", "r²SCAN's large moments on Mn made several metals' volumes over 5% too large in our tests."], "caution": "The crystal's structure or ground state is in some doubt; see the notes after the results.", "structure": {"cell": {"a": 5.837}, "sites": [["Mn", "4a", 0, 0, 0], ["Mn", "4c", 0.25, 0.25, 0.25], ["Co", "4b", 0.5, 0.5, 0.5], ["Al", "4d", 0.75, 0.75, 0.75]], "relaxed_in": "r²SCAN", "starting_structure": "a calculated one from the Materials Project"}, "values": {"binding_energy_from_the_fermi_level_eV": 778.47, "binding_energy_shift_eV": 0.41, "initial_state_part_eV": 0.57, "screening_part_eV": -0.16, "counted_from": "the Fermi level", "reference_counted_from": "the Fermi level"}, "ground_state": {"method": "r²SCAN", "program": "our DFT code", "energy_above_hull_meV_per_atom": 29, "magnetic_order": "ferrimagnetic"}, "notes_on_the_results": {"notes": ["The spins were started in the crystal's ferrimagnetic order. The reference, CoTe₂, is calculated with no moments allowed, so any shift includes what the moments themselves do. The calculated moment on Co, if it is real, would split the line into a multiplet. That is left out, since the level is averaged over both spins, so a spectrum's tallest peak may lie elsewhere. The hole changes its atom's valence moment from 1.5 to 0.1 μB. A real line then has satellites, and this is the energy of its best screened part.", "The remaining notes are on the crystal's structure and ground state.", "The crystal lies 29 meV per atom above another structure of this formula, one from our own calculations in space group Fm-3m."]}, "run_times": {"this_property": ["VASP, r²SCAN ground state with its core levels, 2 runs: 69 s (4 atoms, 16×16×16 k-mesh, spin-polarised) and 1.9 min (3 atoms, 3,600 k-points) on 16 vCPUs (AMD EPYC).", "VASP, r²SCAN ΔSCF core-level binding energy from a ground state and a core-hole run, 2 runs: 17 min (32 atoms, 4×4×4 k-mesh, spin-polarised) and 18 min (54 atoms, 25 k-points) on 16 vCPUs (AMD EPYC).", "Together these used 10 vCPU-hours.", "Its runs, timed or not, include those on its reference."]}}